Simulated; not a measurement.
{"formula": "Ta2Mn3Fe", "space_group": "R-3m", "property": "relaxed structure and formation energy", "method": {"name": "r²SCAN", "program": "dft", "known_error": "On magnetic metals in our tests, it missed measured formation enthalpies by 0.08 eV per atom and volumes by 2% on average. Its competing phases and elements may have used any of our builds. Put on one zero, their energies agreed within 0.13 meV per atom in nine of ten, but about one magnetic run in fifty ended in another state."}, "notes": ["A learned potential took the relaxation's first steps, and DFT finished it. No distortion of lower symmetry was looked for, except any that an order of spins or orbitals brings, so the crystal may be unstable against one.", "In our tests the cohesive energies of 22 transition metals missed by 0.4 eV per atom on average, and a compound carries its elements' errors in proportion.", "The states at the Fermi level are averaged over about 0.1 eV.", "The formation energy is relative to bcc Ta, antiferromagnetic δ-Mn (lower in r²SCAN than its usual form) and ferromagnetic bcc Fe.", "r²SCAN puts the magnetic metals Cr, Fe and Co too low in energy beside many of their compounds, so one that has been made can seem unstable, most of all where that element is among its competing phases. In our tests, the formation energies of CoSb, Co₂P, Zr₂Co, HfCo₂, FeGe, FeSi and Cr₃Si lay about 0.1 to 0.2 eV per atom above measured ones, but those of Pt's alloys with Cr or Fe (CrPt₃, FePt, FePt₃ and Fe₃Pt) lay about as far below.", "r²SCAN can give a metal moments that are too large, or that the real one lacks, and can choose the wrong order."], "caution": "Some of these results are doubtful; see the notes after them.", "structure": {"cell": {"a": 4.875, "c": 11.889}, "sites": [["Ta", "6c", 0, 0, 0.3749], ["Mn", "9d", 0.5, 0, 0.5], ["Fe", "3a", 0, 0, 0]], "relaxed_in": "r²SCAN", "before_relaxation": {"source": "a calculated one from the Alexandria database", "space_group": "R-3m", "cell": {"a": 4.773, "c": 11.949}, "sites": [["Ta", "6c", 0, 0, 0.3762], ["Mn", "9d", 0.5, 0, 0.5], ["Fe", "3a", 0, 0, 0]]}}, "values": {"formation_energy_eV_per_atom": -0.067, "energy_above_hull_meV_per_atom": 41, "cohesive_energy_eV_per_atom": 5.11, "band_gap_eV": 0.0, "states_at_fermi_level_per_eV_per_atom": 0.89, "unenhanced_sommerfeld_coefficient_mJ_per_K2_per_mol_of_atoms": 2.11, "density_g_per_cm3": 11.86, "volume_Å3_per_atom": 13.59, "magnetic_order": "antiferromagnetic", "kind_of_order_is_decided_in_this_method": false, "net_moment_μB_per_formula_unit": 0.0, "formation_energy_with_spin_orbit_eV_per_atom": -0.072, "band_gap_with_spin_orbit_eV": 0.0, "states_at_fermi_level_with_spin_orbit_per_eV_per_atom": 0.9, "dimensions_of_bonding": 3, "is_polar": false, "nearest_neighbours_Å": {"Mn–Fe": 2.43, "Ta–Mn": 2.85}, "neighbours": {"Ta": "9 Mn (3 at 2.85 and 6 at 2.86 Å), 3 Fe at 2.86 Å and 4 Ta (1 at 2.97 and 3 at 2.98 Å)", "Mn": "2 Fe at 2.43 Å, 4 Mn at 2.44 Å and 6 Ta (2 at 2.85 and 4 at 2.86 Å) [icosahedron]", "Fe": "6 Mn at 2.43 Å and 6 Ta at 2.86 Å [icosahedron]"}, "lowest_mixture_of_other_formulas": [{"formula": "TaMn2", "space_group": "P6_3/mmc", "share_of_atoms": 0.5, "formation_energy_eV_per_atom": -0.095, "structure_is_from": "the Materials Project"}, {"formula": "TaMn", "space_group": "Pm-3m", "share_of_atoms": 0.25, "formation_energy_eV_per_atom": -0.131, "structure_is_by_analogy": true}, {"formula": "TaMnFe4", "space_group": "F-43m", "share_of_atoms": 0.25, "formation_energy_eV_per_atom": -0.107, "structure_is_from": "Alexandria"}], "energy_above_that_mixture_meV_per_atom": 41}, "notes_on_the_results": {"notes": ["The values with spin–orbit coupling rest on a further run, with no atom moved and the spins started along c. All the others leave it out. The coupling's change in the states at the Fermi level is only rough, above all near a band's edge, since its tetrahedra aren't corrected for the bands' curvature.", "The hull is built from a list of measured and predicted phases of these elements, in the same method. Most of those were relaxed by a learned potential and then loosely by DFT, which in a few left the potential's cell as it was. Where a further search of such a phase's structure and magnetic order ended lower and lowers the hull, that result counts.", "Another structure of this formula, one built by analogy with a form of Nb₂Mn₃Fe, in space group P6_3/mmc, lies 17 meV per atom below the crystal. That structure has a formation energy of −0.083 eV per atom and 13.6 Å³ per atom, and is listed with 12 atoms in its primitive cell. On its own mesh of k-points, that structure's gap is zero in r²SCAN.", "The relaxed crystal is itself among the listed phases, one from Alexandria.", "The magnetic order is undecided, since the lowest states are too close to rank with confidence.", "In its magnetic order, a distortion strains the crystal by up to 1.3% and shifts atoms by up to 0.05 Å, which is averaged out in the structure that is given."]}, "run_times": {"relaxation_and_ground_state": ["The learned potential PET-OMat, first guess at the structure, which DFT may not use (6 atoms): 10 s on 4 vCPUs (AMD EPYC).", "r²SCAN single point, 3 runs (6 atoms, spin-polarised): from 10 s (5×5×5 k-mesh) to 33 s (8×8×8 k-mesh, light settings) on 4 vCPUs, summing to 69 s.", "r²SCAN relaxation, 5 runs (spin-polarised): from 11 s (6 atoms, 8×8×8 k-mesh, 6 steps) to 47 s (12 atoms, 256 k-points, 7 steps) on 16 vCPUs, summing to 2.2 min.", "r²SCAN single point, 10 runs: from 6 s (6 atoms, 8×8×8 k-mesh, spin-polarised, light settings) to 32 s (12 atoms, 256 k-points, spin-polarised, light settings) on 4 vCPUs, summing to 3.0 min.", "r²SCAN single point, 10 runs (12 atoms, spin-polarised): from 11 s (256 k-points, light settings) to 31 s (500 k-points) on 16 vCPUs (AMD EPYC), summing to 2.9 min.", "r²SCAN single point with band energies (12 atoms, 500 k-points, bands at 386 k-points, spin-polarised): 55 s on 16 vCPUs (AMD EPYC).", "r²SCAN single point with density of states (12 atoms, 108 k-points, 864-point k-mesh for the density of states, spin-polarised): 22 s on 16 vCPUs (AMD EPYC).", "r²SCAN+SOC single point with density of states (12 atoms, 108 k-points, 864-point k-mesh for the density of states): 49 s on 16 vCPUs (AMD EPYC).", "Together these used 2.2 vCPU-hours."]}}